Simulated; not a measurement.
{"material": "amorphous In₀.₇La₀.₃O₁.₅ on 4H-SiC", "family": "amorphous insulators on GaN and silicon carbide", "design": {"channel": "4H-SiC", "host": "In", "guest": "La", "share": 0.3, "nitrogen": 0}, "what": "one periodic stack of amorphous In₀.₇La₀.₃O₁.₅ and 4H-SiC(0001), with two interfaces", "formula": "In28La12C120H24O72Si120", "method": "Quenched from the melt with the learned potential PET-MAD, and partly relaxed in r²SCAN with the channel's inner planes held. The barriers use this stack's line-up, HSE06 edges for the channel, and dielectric-dependent PBE0 edges for the vibrating glass. The channel is two mirrored halves, whose backs are capped with hydrogen and face each other across a gap.", "check_against_measurements": {"summary": "Barriers for holes were compared with 18 photoemission values from three groups, mostly of simple oxides on GaN. A change of insulator within one group's values was 0.63 eV off, against 1.03 eV for predicting no change, but among the metal oxides alone it was hardly better than predicting no change. Barriers for electrons failed the same check (1.6 eV off, no better than no change), and oxynitrides, the interface's own dipole and the other properties are unchecked.", "properties": {"barrier for holes": {"bar": "missed, with an error in a change of 0.63 eV, where 0.5 was allowed and predicting no change gives 1.03", "least_change_taken_as_resolved": "0.65 eV"}}, "failed": {"barrier for electrons": "an error in a change of 1.63 eV, against a bar of 0.50 and 1.60 for predicting no change"}}, "known_limit": "Against 12 measured cases on GaN and SiC, ten of this method's conduction edges were within about 0.8 eV, as often high as low. MgO's was about 3 eV too low, and that of an oxide of Al and Ti 1.5 eV too high. So a change in the barrier for electrons between insulators was no better than predicting none.", "caveats": ["By our own rule, a cell is partly crystallised if its cations' strongest Bragg peak is over half a perfect crystal's. Glassy ones have 0.15 to 0.4 of it, and some lie between.", "The hybrid's gaps of these glasses can miss those of real films by about 2 eV either way. Silica's is 9.9 eV against a measured 8.9 (Afanas'ev and Stesmans, 2000), and MgO's barriers on GaN are 2.3 eV for holes and 0.1 for electrons, against a measured 1.2 and 2.8 (Supardan and colleagues, 2019)."], "quench_ps": 13.8, "partly_crystallised": false, "strongest_bragg_peak_of_the_cations": 0.368, "barriers_ev": {"electrons": -1.32, "holes": 1.506}, "r2scan_gap_at_one_k_point_ev": 0.021, "largest_force_left_ev_angstrom": 0.59, "structure_from_learned_potential": {"lattice_angstrom": [[9.228, 5.328, 0.0], [-9.228, 5.328, 0.0], [0.0, 0.0, 45.2]], "sites_fractional": [["Si", 0.0023, 0.5068, 0.6071], ["Si", 0.1684, 0.8399, 0.6064], ["Si", 0.0017, 0.0041, 0.6068], ["Si", 0.1717, 0.3424, 0.6062], ["Si", 0.3336, 0.6741, 0.6063], ["Si", 0.3323, 0.1703, 0.6084], ["Si", 0.5008, 0.5052, 0.6071], ["Si", 0.6697, 0.8372, 0.6073], ["Si", 0.5007, 0.0058, 0.6067], ["Si", 0.6679, 0.3361, 0.6069], ["Si", 0.8341, 0.6692, 0.607], ["Si", 0.8377, 0.1709, 0.6077], ["C", 0.1672, 0.6718, 0.5921], ["C", 0.3351, 0.0061, 0.5925], ["C", 0.1678, 0.1715, 0.593], ["C", 0.337, 0.5076, 0.5923], ["C", 0.503, 0.839, 0.593], ["C", 0.5005, 0.3369, 0.5935], ["C", 0.6678, 0.6698, 0.5927], ["C", 0.835, 0.0037, 0.5927], ["C", 0.6696, 0.1705, 0.593], ["C", 0.8336, 0.5029, 0.5927], ["C", 0.9996, 0.8363, 0.5926], ["C", 0.0024, 0.3386, 0.5929], ["Si", 0.1666, 0.6673, 0.5508], ["Si", 0.3337, 0.0013, 0.551], ["Si", 0.1669, 0.1673, 0.5511], ["Si", 0.334, 0.5013, 0.5507], ["Si", 0.5006, 0.8344, 0.5511], ["Si", 0.4999, 0.3337, 0.5514], ["Si", 0.6667, 0.6671, 0.551], ["Si", 0.8335, 0.0006, 0.5511], ["Si", 0.6672, 0.1673, 0.5511], ["Si", 0.8333, 0.5004, 0.551], ["Si", 0.9996, 0.8336, 0.5509], ["Si", 0.0001, 0.3341, 0.5511], ["C", 0.1667, 0.5, 0.5368], ["C", 0.3333, 0.8333, 0.5368], ["C", 0.1667, 1.0, 0.5368], ["C", 0.3333, 0.3333, 0.5368], ["C", 0.5, 0.6667, 0.5368], ["C", 0.5, 0.1667, 0.5368], ["C", 0.6667, 0.5, 0.5368], ["C", 0.8333, 0.8333, 0.5368], ["C", 0.6667, 1.0, 0.5368], ["C", 0.8333, 0.3333, 0.5368], ["C", 0.0, 0.6667, 0.5368], ["C", 0.0, 0.1667, 0.5368], ["Si", 0.1667, 0.5, 0.4949], ["Si", 0.3333, 0.8333, 0.4949], ["Si", 0.1667, 1.0, 0.4949], ["Si", 0.3333, 0.3333, 0.4949], ["Si", 0.5, 0.6667, 0.4949], ["Si", 0.5, 0.1667, 0.4949], ["Si", 0.6667, 0.5, 0.4949], ["Si", 0.8333, 0.8333, 0.4949], ["Si", 0.6667, 1.0, 0.4949], ["Si", 0.8333, 0.3333, 0.4949], ["Si", 0.0, 0.6667, 0.4949], ["Si", 0.0, 0.1667, 0.4949], ["C", 0.1667, 0.6667, 0.4809], ["C", 0.3333, 0.0, 0.4809], ["C", 0.1667, 0.1667, 0.4809], ["C", 0.3333, 0.5, 0.4809], ["C", 0.5, 0.8333, 0.4809], ["C", 0.5, 0.3333, 0.4809], ["C", 0.6667, 0.6667, 0.4809], ["C", 0.8333, 0.0, 0.4809], ["C", 0.6667, 0.1667, 0.4809], ["C", 0.8333, 0.5, 0.4809], ["C", 0.0, 0.8333, 0.4809], ["C", 0.0, 0.3333, 0.4809], ["Si", 0.1667, 0.6667, 0.4392], ["Si", 0.3333, 0.0, 0.4392], ["Si", 0.1667, 0.1667, 0.4392], ["Si", 0.3333, 0.5, 0.4392], ["Si", 0.5, 0.8333, 0.4392], ["Si", 0.5, 0.3333, 0.4392], ["Si", 0.6667, 0.6667, 0.4392], ["Si", 0.8333, 0.0, 0.4392], ["Si", 0.6667, 0.1667, 0.4392], ["Si", 0.8333, 0.5, 0.4392], ["Si", 0.0, 0.8333, 0.4392], ["Si", 0.0, 0.3333, 0.4392], ["C", 1.0, 0.5, 0.4254], ["C", 0.1667, 0.8333, 0.4254], ["C", 0.0, 0.0, 0.4254], ["C", 0.1667, 0.3333, 0.4254], ["C", 0.3333, 0.6667, 0.4254], ["C", 0.3333, 0.1667, 0.4254], ["C", 0.5, 0.5, 0.4254], ["C", 0.6667, 0.8333, 0.4254], ["C", 0.5, 1.0, 0.4254], ["C", 0.6667, 0.3333, 0.4254], ["C", 0.8333, 0.6667, 0.4254], ["C", 0.8333, 0.1667, 0.4254], ["Si", 1.0, 0.5, 0.3835], ["Si", 0.1667, 0.8333, 0.3835], ["Si", 0.0, 0.0, 0.3835], ["Si", 0.1667, 0.3333, 0.3835], ["Si", 0.3333, 0.6667, 0.3835], ["Si", 0.3333, 0.1667, 0.3835], ["Si", 0.5, 0.5, 0.3835], ["Si", 0.6667, 0.8333, 0.3835], ["Si", 0.5, 1.0, 0.3835], ["Si", 0.6667, 0.3333, 0.3835], ["Si", 0.8333, 0.6667, 0.3835], ["Si", 0.8333, 0.1667, 0.3835], ["C", 0.1667, 0.6667, 0.3695], ["C", 0.3333, 0.0, 0.3695], ["C", 0.1667, 0.1667, 0.3695], ["C", 0.3333, 0.5, 0.3695], ["C", 0.5, 0.8333, 0.3695], ["C", 0.5, 0.3333, 0.3695], ["C", 0.6667, 0.6667, 0.3695], ["C", 0.8333, 0.0, 0.3695], ["C", 0.6667, 0.1667, 0.3695], ["C", 0.8333, 0.5, 0.3695], ["C", 0.0, 0.8333, 0.3695], ["C", 0.0, 0.3333, 0.3695], ["H", 0.1667, 0.6667, 0.3458], ["H", 0.3333, 0.0, 0.3458], ["H", 0.1667, 0.1667, 0.3458], ["H", 0.3333, 0.5, 0.3458], ["H", 0.5, 0.8333, 0.3458], ["H", 0.5, 0.3333, 0.3458], ["H", 0.6667, 0.6667, 0.3458], ["H", 0.8333, 0.0, 0.3458], ["H", 0.6667, 0.1667, 0.3458], ["H", 0.8333, 0.5, 0.3458], ["H", 0.0, 0.8333, 0.3458], ["H", 0.0, 0.3333, 0.3458], ["Si", 0.9983, 0.495, 0.999], ["Si", 0.166, 0.8307, 0.9995], ["Si", 0.0023, 0.9987, 0.9995], ["Si", 0.1661, 0.3295, 0.0006], ["Si", 0.3288, 0.6622, 0.9996], ["Si", 0.3352, 0.1667, 0.0004], ["Si", 0.4996, 0.4987, 0.9997], ["Si", 0.667, 0.833, 0.9983], ["Si", 0.4985, 0.0012, 0.0002], ["Si", 0.6665, 0.3338, 0.0007], ["Si", 0.8338, 0.6654, 0.9996], ["Si", 0.8306, 0.1645, 0.0005], ["C", 0.1643, 0.6629, 0.0139], ["C", 0.3323, 0.9983, 0.0144], ["C", 0.1668, 0.1647, 0.0143], ["C", 0.3328, 0.498, 0.0137], ["C", 0.4987, 0.8318, 0.0128], ["C", 0.5011, 0.3346, 0.0145], ["C", 0.6663, 0.6664, 0.0133], ["C", 0.8332, 0.9982, 0.0134], ["C", 0.6654, 0.1664, 0.0143], ["C", 0.8338, 0.4993, 0.0138], ["C", 0.9992, 0.8314, 0.0139], ["C", 0.999, 0.3299, 0.0141], ["Si", 0.1661, 0.6661, 0.0554], ["Si", 0.333, 0.9995, 0.0556], ["Si", 0.1664, 0.166, 0.0557], ["Si", 0.3334, 0.4997, 0.0555], ["Si", 0.4997, 0.833, 0.055], ["Si", 0.5003, 0.3338, 0.0558], ["Si", 0.6666, 0.6668, 0.0552], ["Si", 0.8333, 0.9994, 0.0552], ["Si", 0.6663, 0.1666, 0.0558], ["Si", 0.8338, 0.5003, 0.0554], ["Si", 0.9998, 0.8329, 0.0554], ["Si", 0.9999, 0.3328, 0.0556], ["C", 0.1667, 0.5, 0.0695], ["C", 0.3333, 0.8333, 0.0695], ["C", 0.1667, 1.0, 0.0695], ["C", 0.3333, 0.3333, 0.0695], ["C", 0.5, 0.6667, 0.0695], ["C", 0.5, 0.1667, 0.0695], ["C", 0.6667, 0.5, 0.0695], ["C", 0.8333, 0.8333, 0.0695], ["C", 0.6667, 1.0, 0.0695], ["C", 0.8333, 0.3333, 0.0695], ["C", 0.0, 0.6667, 0.0695], ["C", 0.0, 0.1667, 0.0695], ["Si", 0.1667, 0.5, 0.1114], ["Si", 0.3333, 0.8333, 0.1114], ["Si", 0.1667, 1.0, 0.1114], ["Si", 0.3333, 0.3333, 0.1114], ["Si", 0.5, 0.6667, 0.1114], ["Si", 0.5, 0.1667, 0.1114], ["Si", 0.6667, 0.5, 0.1114], ["Si", 0.8333, 0.8333, 0.1114], ["Si", 0.6667, 1.0, 0.1114], ["Si", 0.8333, 0.3333, 0.1114], ["Si", 0.0, 0.6667, 0.1114], ["Si", 0.0, 0.1667, 0.1114], ["C", 0.1667, 0.6667, 0.1254], ["C", 0.3333, 0.0, 0.1254], ["C", 0.1667, 0.1667, 0.1254], ["C", 0.3333, 0.5, 0.1254], ["C", 0.5, 0.8333, 0.1254], ["C", 0.5, 0.3333, 0.1254], ["C", 0.6667, 0.6667, 0.1254], ["C", 0.8333, 0.0, 0.1254], ["C", 0.6667, 0.1667, 0.1254], ["C", 0.8333, 0.5, 0.1254], ["C", 0.0, 0.8333, 0.1254], ["C", 0.0, 0.3333, 0.1254], ["Si", 0.1667, 0.6667, 0.1671], ["Si", 0.3333, 0.0, 0.1671], ["Si", 0.1667, 0.1667, 0.1671], ["Si", 0.3333, 0.5, 0.1671], ["Si", 0.5, 0.8333, 0.1671], ["Si", 0.5, 0.3333, 0.1671], ["Si", 0.6667, 0.6667, 0.1671], ["Si", 0.8333, 0.0, 0.1671], ["Si", 0.6667, 0.1667, 0.1671], ["Si", 0.8333, 0.5, 0.1671], ["Si", 0.0, 0.8333, 0.1671], ["Si", 0.0, 0.3333, 0.1671], ["C", 1.0, 0.5, 0.1809], ["C", 0.1667, 0.8333, 0.1809], ["C", 0.0, 0.0, 0.1809], ["C", 0.1667, 0.3333, 0.1809], ["C", 0.3333, 0.6667, 0.1809], ["C", 0.3333, 0.1667, 0.1809], ["C", 0.5, 0.5, 0.1809], ["C", 0.6667, 0.8333, 0.1809], ["C", 0.5, 1.0, 0.1809], ["C", 0.6667, 0.3333, 0.1809], ["C", 0.8333, 0.6667, 0.1809], ["C", 0.8333, 0.1667, 0.1809], ["Si", 1.0, 0.5, 0.2228], ["Si", 0.1667, 0.8333, 0.2228], ["Si", 0.0, 0.0, 0.2228], ["Si", 0.1667, 0.3333, 0.2228], ["Si", 0.3333, 0.6667, 0.2228], ["Si", 0.3333, 0.1667, 0.2228], ["Si", 0.5, 0.5, 0.2228], ["Si", 0.6667, 0.8333, 0.2228], ["Si", 0.5, 1.0, 0.2228], ["Si", 0.6667, 0.3333, 0.2228], ["Si", 0.8333, 0.6667, 0.2228], ["Si", 0.8333, 0.1667, 0.2228], ["C", 0.1667, 0.6667, 0.2368], ["C", 0.3333, 0.0, 0.2368], ["C", 0.1667, 0.1667, 0.2368], ["C", 0.3333, 0.5, 0.2368], ["C", 0.5, 0.8333, 0.2368], ["C", 0.5, 0.3333, 0.2368], ["C", 0.6667, 0.6667, 0.2368], ["C", 0.8333, 0.0, 0.2368], ["C", 0.6667, 0.1667, 0.2368], ["C", 0.8333, 0.5, 0.2368], ["C", 0.0, 0.8333, 0.2368], ["C", 0.0, 0.3333, 0.2368], ["H", 0.1667, 0.6667, 0.2604], ["H", 0.3333, 0.0, 0.2604], ["H", 0.1667, 0.1667, 0.2604], ["H", 0.3333, 0.5, 0.2604], ["H", 0.5, 0.8333, 0.2604], ["H", 0.5, 0.3333, 0.2604], ["H", 0.6667, 0.6667, 0.2604], ["H", 0.8333, 0.0, 0.2604], ["H", 0.6667, 0.1667, 0.2604], ["H", 0.8333, 0.5, 0.2604], ["H", 0.0, 0.8333, 0.2604], ["H", 0.0, 0.3333, 0.2604], ["O", 0.0055, 0.8236, 0.7012], ["In", 0.4784, 0.8278, 0.9377], ["O", 0.603, 0.7232, 0.7931], ["O", 0.1921, 0.1603, 0.7248], ["O", 0.1017, 0.5196, 0.8012], ["La", 0.2293, 0.0195, 0.9282], ["O", 0.8715, 0.8859, 0.7541], ["O", 0.1661, 0.8275, 0.9641], ["O", 0.6773, 0.8379, 0.6434], ["In", 0.4017, 0.9444, 0.7476], ["O", 0.9579, 0.289, 0.8448], ["O", 0.371, 0.6997, 0.7006], ["La", 0.1592, 0.7188, 0.6794], ["O", 0.7685, 0.3563, 0.7866], ["In", 0.4371, 0.7611, 0.8033], ["O", 0.7331, 0.8575, 0.8572], ["O", 0.8233, 0.4809, 0.6987], ["In", 0.237, 0.018, 0.8176], ["In", 0.615, 0.1567, 0.8054], ["O", 0.0186, 0.6262, 0.747], ["O", 0.5936, 0.922, 0.7363], ["O", 0.4998, 0.5101, 0.6438], ["In", 0.4581, 0.137, 0.6733], ["O", 0.3737, 0.6938, 0.8471], ["In", 0.3428, 0.5331, 0.6703], ["O", 0.7116, 0.6704, 0.9071], ["O", 0.8382, 0.2501, 0.905], ["In", 0.0652, 0.6955, 0.7914], ["O", 0.6776, 0.1764, 0.6969], ["La", 0.1467, 0.4852, 0.7394], ["O", 0.6679, 0.8355, 0.9619], ["O", 0.9416, 0.0561, 0.9086], ["In", 0.713, 0.3144, 0.7357], ["O", 0.0423, 0.185, 0.7853], ["In", 0.6611, 0.4967, 0.9355], ["O", 0.8571, 0.0168, 0.6978], ["O", 0.1679, 0.327, 0.9644], ["In", 0.9315, 0.2962, 0.7952], ["O", 0.1941, 0.9136, 0.7715], ["O", 0.3037, 0.8495, 0.9122], ["O", 0.1703, 0.8473, 0.6417], ["In", 0.8495, 0.6495, 0.7273], ["O", 0.846, 0.1725, 0.6437], ["In", 0.8538, 0.8456, 0.9341], ["O", 0.3468, 0.3108, 0.9054], ["La", 0.4094, 0.9279, 0.8656], ["O", 0.3916, 0.4319, 0.7714], ["La", 0.531, 0.6689, 0.7392], ["La", 0.9265, 0.7458, 0.8619], ["In", 0.9913, 0.2508, 0.9347], ["O", 0.8759, 0.696, 0.8085], ["O", 0.4984, 0.4969, 0.9631], ["O", 0.1883, 0.3586, 0.642], ["La", 0.6424, 0.5008, 0.801], ["O", 0.9945, 0.4818, 0.9635], ["O", 0.5903, 0.528, 0.8524], ["In", 0.4074, 0.3106, 0.7355], ["O", 0.8287, 0.6622, 0.9633], ["O", 0.5959, 0.9908, 0.9078], ["In", 0.8525, 0.8427, 0.6708], ["O", 0.3223, 0.6526, 0.9633], ["O", 0.8197, 0.1642, 0.9643], ["O", 0.3425, 0.1707, 0.9653], ["O", 0.0173, 0.815, 0.9101], ["O", 0.6663, 0.337, 0.9644], ["In", 0.1488, 0.5107, 0.8467], ["In", 0.8603, 0.3385, 0.6712], ["O", 0.6461, 0.341, 0.9041], ["La", 0.5906, 0.93, 0.6817], ["O", 0.1598, 0.8066, 0.8338], ["O", 0.3266, 0.1725, 0.6444], ["O", 0.8279, 0.666, 0.6434], ["O", 0.7495, 0.0724, 0.79], ["O", 0.259, 0.3883, 0.8393], ["In", 0.8028, 0.3381, 0.8657], ["O", 0.6306, 0.3201, 0.8376], ["In", 0.8176, 0.0571, 0.7423], ["O", 0.0337, 0.9884, 0.8426], ["In", 0.0836, 0.9562, 0.7389], ["O", 0.0094, 0.999, 0.9635], ["O", 0.5004, 0.011, 0.6428], ["In", 0.7748, 0.0441, 0.88], ["O", 0.35, 0.9566, 0.7029], ["La", 0.1375, 0.203, 0.8709], ["O", 0.5041, 0.0091, 0.9638], ["O", 0.4324, 0.6588, 0.9086], ["In", 0.2524, 0.2728, 0.8002], ["In", 0.4913, 0.3208, 0.8715], ["O", 0.6585, 0.1039, 0.8522], ["O", 0.4309, 0.9586, 0.8087], ["In", 0.3299, 0.465, 0.9322], ["La", 0.0922, 0.1935, 0.68], ["O", 0.6913, 0.6771, 0.6986], ["O", 0.991, 0.5517, 0.871], ["O", 0.0014, 0.5156, 0.6429], ["O", 0.142, 0.4145, 0.907], ["La", 0.8461, 0.9258, 0.806], ["O", 0.5041, 0.1741, 0.7574], ["O", 0.9013, 0.2819, 0.7448], ["O", 0.3255, 0.0991, 0.868], ["O", 0.3347, 0.725, 0.7632], ["In", 0.6611, 0.1819, 0.9343], ["In", 0.6575, 0.4952, 0.671], ["O", 0.342, 0.4481, 0.7123], ["O", 0.003, 0.0059, 0.6429], ["O", 0.0676, 0.4062, 0.6928], ["O", 0.661, 0.4982, 0.7484], ["La", 0.0985, 0.6354, 0.9239], ["In", 0.5503, 0.6719, 0.8724], ["O", 0.5173, 0.3196, 0.6979], ["O", 0.6686, 0.3345, 0.6435], ["O", 0.3309, 0.6823, 0.6423]]}, "structure_after_r2scan": {"lattice_angstrom": [[9.228, 5.328, 0.0], [-9.228, 5.328, 0.0], [0.0, 0.0, 45.2]], "sites_fractional": [["Si", 0.0031, 0.5047, 0.6068], ["Si", 0.169, 0.8371, 0.6067], ["Si", 0.0015, 0.0006, 0.607], ["Si", 0.1717, 0.3388, 0.6063], ["Si", 0.3335, 0.6705, 0.6064], ["Si", 0.3333, 0.1678, 0.6085], ["Si", 0.5011, 0.5025, 0.6072], ["Si", 0.6705, 0.8346, 0.6075], ["Si", 0.5009, 0.002, 0.6068], ["Si", 0.6682, 0.3337, 0.6067], ["Si", 0.8342, 0.6668, 0.607], ["Si", 0.8383, 0.1681, 0.6073], ["C", 0.1671, 0.6691, 0.5919], ["C", 0.3345, 0.0026, 0.5925], ["C", 0.167, 0.1676, 0.5931], ["C", 0.3361, 0.5037, 0.5922], ["C", 0.5023, 0.835, 0.593], ["C", 0.4998, 0.3339, 0.5933], ["C", 0.6671, 0.6666, 0.5926], ["C", 0.8346, 0.0001, 0.5925], ["C", 0.6688, 0.1671, 0.5928], ["C", 0.8333, 0.5001, 0.5925], ["C", 0.9995, 0.8331, 0.5926], ["C", 0.0023, 0.3357, 0.5926], ["Si", 0.167, 0.6675, 0.5508], ["Si", 0.334, 0.0012, 0.5511], ["Si", 0.1671, 0.167, 0.5512], ["Si", 0.3344, 0.5012, 0.5508], ["Si", 0.501, 0.8341, 0.5512], ["Si", 0.5001, 0.3336, 0.5513], ["Si", 0.6671, 0.667, 0.551], ["Si", 0.8339, 0.0004, 0.551], ["Si", 0.6676, 0.1671, 0.5511], ["Si", 0.8337, 0.5005, 0.5509], ["Si", 0.0001, 0.8335, 0.551], ["Si", 0.0008, 0.3342, 0.5511], ["C", 0.1667, 0.5, 0.5368], ["C", 0.3333, 0.8333, 0.5368], ["C", 0.1667, 1.0, 0.5368], ["C", 0.3333, 0.3333, 0.5368], ["C", 0.5, 0.6667, 0.5368], ["C", 0.5, 0.1667, 0.5368], ["C", 0.6667, 0.5, 0.5368], ["C", 0.8333, 0.8333, 0.5368], ["C", 0.6667, 1.0, 0.5368], ["C", 0.8333, 0.3333, 0.5368], ["C", 0.0, 0.6667, 0.5368], ["C", 0.0, 0.1667, 0.5368], ["Si", 0.1667, 0.5, 0.4949], ["Si", 0.3333, 0.8333, 0.4949], ["Si", 0.1667, 1.0, 0.4949], ["Si", 0.3333, 0.3333, 0.4949], ["Si", 0.5, 0.6667, 0.4949], ["Si", 0.5, 0.1667, 0.4949], ["Si", 0.6667, 0.5, 0.4949], ["Si", 0.8333, 0.8333, 0.4949], ["Si", 0.6667, 1.0, 0.4949], ["Si", 0.8333, 0.3333, 0.4949], ["Si", 0.0, 0.6667, 0.4949], ["Si", 0.0, 0.1667, 0.4949], ["C", 0.1667, 0.6667, 0.4809], ["C", 0.3333, 0.0, 0.4809], ["C", 0.1667, 0.1667, 0.4809], ["C", 0.3333, 0.5, 0.4809], ["C", 0.5, 0.8333, 0.4809], ["C", 0.5, 0.3333, 0.4809], ["C", 0.6667, 0.6667, 0.4809], ["C", 0.8333, 0.0, 0.4809], ["C", 0.6667, 0.1667, 0.4809], ["C", 0.8333, 0.5, 0.4809], ["C", 0.0, 0.8333, 0.4809], ["C", 0.0, 0.3333, 0.4809], ["Si", 0.1667, 0.6667, 0.4392], ["Si", 0.3333, 0.0, 0.4392], ["Si", 0.1667, 0.1667, 0.4392], ["Si", 0.3333, 0.5, 0.4392], ["Si", 0.5, 0.8333, 0.4392], ["Si", 0.5, 0.3333, 0.4392], ["Si", 0.6667, 0.6667, 0.4392], ["Si", 0.8333, 0.0, 0.4392], ["Si", 0.6667, 0.1667, 0.4392], ["Si", 0.8333, 0.5, 0.4392], ["Si", 0.0, 0.8333, 0.4392], ["Si", 0.0, 0.3333, 0.4392], ["C", 1.0, 0.5, 0.4254], ["C", 0.1667, 0.8333, 0.4254], ["C", 0.0, 0.0, 0.4254], ["C", 0.1667, 0.3333, 0.4254], ["C", 0.3333, 0.6667, 0.4254], ["C", 0.3333, 0.1667, 0.4254], ["C", 0.5, 0.5, 0.4254], ["C", 0.6667, 0.8333, 0.4254], ["C", 0.5, 1.0, 0.4254], ["C", 0.6667, 0.3333, 0.4254], ["C", 0.8333, 0.6667, 0.4254], ["C", 0.8333, 0.1667, 0.4254], ["Si", 1.0, 0.5, 0.3835], ["Si", 0.1667, 0.8333, 0.3835], ["Si", 0.0, 0.0, 0.3835], ["Si", 0.1667, 0.3333, 0.3835], ["Si", 0.3333, 0.6667, 0.3835], ["Si", 0.3333, 0.1667, 0.3835], ["Si", 0.5, 0.5, 0.3835], ["Si", 0.6667, 0.8333, 0.3835], ["Si", 0.5, 1.0, 0.3835], ["Si", 0.6667, 0.3333, 0.3835], ["Si", 0.8333, 0.6667, 0.3835], ["Si", 0.8333, 0.1667, 0.3835], ["C", 0.1667, 0.6667, 0.3695], ["C", 0.3333, 0.0, 0.3695], ["C", 0.1667, 0.1667, 0.3695], ["C", 0.3333, 0.5, 0.3695], ["C", 0.5, 0.8333, 0.3695], ["C", 0.5, 0.3333, 0.3695], ["C", 0.6667, 0.6667, 0.3695], ["C", 0.8333, 0.0, 0.3695], ["C", 0.6667, 0.1667, 0.3695], ["C", 0.8333, 0.5, 0.3695], ["C", 0.0, 0.8333, 0.3695], ["C", 0.0, 0.3333, 0.3695], ["H", 0.1667, 0.6667, 0.3458], ["H", 0.3333, 0.0, 0.3458], ["H", 0.1667, 0.1667, 0.3458], ["H", 0.3333, 0.5, 0.3458], ["H", 0.5, 0.8333, 0.3458], ["H", 0.5, 0.3333, 0.3458], ["H", 0.6667, 0.6667, 0.3458], ["H", 0.8333, 0.0, 0.3458], ["H", 0.6667, 0.1667, 0.3458], ["H", 0.8333, 0.5, 0.3458], ["H", 0.0, 0.8333, 0.3458], ["H", 0.0, 0.3333, 0.3458], ["Si", 0.9975, 0.4937, 0.9991], ["Si", 0.1649, 0.8309, 0.9996], ["Si", 0.0025, 0.9991, 0.9992], ["Si", 0.1638, 0.3289, 0.9999], ["Si", 0.3281, 0.6619, 0.9992], ["Si", 0.3352, 0.1681, 0.0005], ["Si", 0.4985, 0.4981, 0.9994], ["Si", 0.6664, 0.833, 0.9979], ["Si", 0.4965, 0.0004, 0.9997], ["Si", 0.6657, 0.334, 0.0002], ["Si", 0.8337, 0.6651, 0.999], ["Si", 0.8286, 0.1637, 0.9998], ["C", 0.1632, 0.6624, 0.0136], ["C", 0.3308, 0.9979, 0.0142], ["C", 0.166, 0.165, 0.0141], ["C", 0.331, 0.4969, 0.0133], ["C", 0.4976, 0.8312, 0.0124], ["C", 0.5008, 0.3346, 0.0144], ["C", 0.6657, 0.6658, 0.0128], ["C", 0.8325, 0.9979, 0.0129], ["C", 0.6634, 0.1655, 0.0138], ["C", 0.8331, 0.4987, 0.0135], ["C", 0.9981, 0.8308, 0.0138], ["C", 0.9971, 0.3283, 0.0139], ["Si", 0.1661, 0.6661, 0.0552], ["Si", 0.3331, 0.9997, 0.0555], ["Si", 0.1666, 0.1665, 0.0555], ["Si", 0.3332, 0.4996, 0.0553], ["Si", 0.4998, 0.8331, 0.0549], ["Si", 0.5006, 0.3341, 0.0557], ["Si", 0.6669, 0.667, 0.0549], ["Si", 0.8335, 0.9997, 0.055], ["Si", 0.6662, 0.1668, 0.0555], ["Si", 0.8338, 0.5004, 0.0553], ["Si", 0.9998, 0.833, 0.0553], ["Si", 0.9997, 0.3326, 0.0554], ["C", 0.1667, 0.5, 0.0695], ["C", 0.3333, 0.8333, 0.0695], ["C", 0.1667, 1.0, 0.0695], ["C", 0.3333, 0.3333, 0.0695], ["C", 0.5, 0.6667, 0.0695], ["C", 0.5, 0.1667, 0.0695], ["C", 0.6667, 0.5, 0.0695], ["C", 0.8333, 0.8333, 0.0695], ["C", 0.6667, 1.0, 0.0695], ["C", 0.8333, 0.3333, 0.0695], ["C", 0.0, 0.6667, 0.0695], ["C", 0.0, 0.1667, 0.0695], ["Si", 0.1667, 0.5, 0.1114], ["Si", 0.3333, 0.8333, 0.1114], ["Si", 0.1667, 1.0, 0.1114], ["Si", 0.3333, 0.3333, 0.1114], ["Si", 0.5, 0.6667, 0.1114], ["Si", 0.5, 0.1667, 0.1114], ["Si", 0.6667, 0.5, 0.1114], ["Si", 0.8333, 0.8333, 0.1114], ["Si", 0.6667, 1.0, 0.1114], ["Si", 0.8333, 0.3333, 0.1114], ["Si", 0.0, 0.6667, 0.1114], ["Si", 0.0, 0.1667, 0.1114], ["C", 0.1667, 0.6667, 0.1254], ["C", 0.3333, 0.0, 0.1254], ["C", 0.1667, 0.1667, 0.1254], ["C", 0.3333, 0.5, 0.1254], ["C", 0.5, 0.8333, 0.1254], ["C", 0.5, 0.3333, 0.1254], ["C", 0.6667, 0.6667, 0.1254], ["C", 0.8333, 0.0, 0.1254], ["C", 0.6667, 0.1667, 0.1254], ["C", 0.8333, 0.5, 0.1254], ["C", 0.0, 0.8333, 0.1254], ["C", 0.0, 0.3333, 0.1254], ["Si", 0.1667, 0.6667, 0.1671], ["Si", 0.3333, 0.0, 0.1671], ["Si", 0.1667, 0.1667, 0.1671], ["Si", 0.3333, 0.5, 0.1671], ["Si", 0.5, 0.8333, 0.1671], ["Si", 0.5, 0.3333, 0.1671], ["Si", 0.6667, 0.6667, 0.1671], ["Si", 0.8333, 0.0, 0.1671], ["Si", 0.6667, 0.1667, 0.1671], ["Si", 0.8333, 0.5, 0.1671], ["Si", 0.0, 0.8333, 0.1671], ["Si", 0.0, 0.3333, 0.1671], ["C", 1.0, 0.5, 0.1809], ["C", 0.1667, 0.8333, 0.1809], ["C", 0.0, 0.0, 0.1809], ["C", 0.1667, 0.3333, 0.1809], ["C", 0.3333, 0.6667, 0.1809], ["C", 0.3333, 0.1667, 0.1809], ["C", 0.5, 0.5, 0.1809], ["C", 0.6667, 0.8333, 0.1809], ["C", 0.5, 1.0, 0.1809], ["C", 0.6667, 0.3333, 0.1809], ["C", 0.8333, 0.6667, 0.1809], ["C", 0.8333, 0.1667, 0.1809], ["Si", 1.0, 0.5, 0.2228], ["Si", 0.1667, 0.8333, 0.2228], ["Si", 0.0, 0.0, 0.2228], ["Si", 0.1667, 0.3333, 0.2228], ["Si", 0.3333, 0.6667, 0.2228], ["Si", 0.3333, 0.1667, 0.2228], ["Si", 0.5, 0.5, 0.2228], ["Si", 0.6667, 0.8333, 0.2228], ["Si", 0.5, 1.0, 0.2228], ["Si", 0.6667, 0.3333, 0.2228], ["Si", 0.8333, 0.6667, 0.2228], ["Si", 0.8333, 0.1667, 0.2228], ["C", 0.1667, 0.6667, 0.2368], ["C", 0.3333, 0.0, 0.2368], ["C", 0.1667, 0.1667, 0.2368], ["C", 0.3333, 0.5, 0.2368], ["C", 0.5, 0.8333, 0.2368], ["C", 0.5, 0.3333, 0.2368], ["C", 0.6667, 0.6667, 0.2368], ["C", 0.8333, 0.0, 0.2368], ["C", 0.6667, 0.1667, 0.2368], ["C", 0.8333, 0.5, 0.2368], ["C", 0.0, 0.8333, 0.2368], ["C", 0.0, 0.3333, 0.2368], ["H", 0.1667, 0.6667, 0.2604], ["H", 0.3333, 0.0, 0.2604], ["H", 0.1667, 0.1667, 0.2604], ["H", 0.3333, 0.5, 0.2604], ["H", 0.5, 0.8333, 0.2604], ["H", 0.5, 0.3333, 0.2604], ["H", 0.6667, 0.6667, 0.2604], ["H", 0.8333, 0.0, 0.2604], ["H", 0.6667, 0.1667, 0.2604], ["H", 0.8333, 0.5, 0.2604], ["H", 0.0, 0.8333, 0.2604], ["H", 0.0, 0.3333, 0.2604], ["O", 0.0036, 0.8092, 0.7027], ["In", 0.4732, 0.8249, 0.9368], ["O", 0.5681, 0.6921, 0.7952], ["O", 0.1968, 0.1381, 0.7226], ["O", 0.1292, 0.5335, 0.8103], ["La", 0.2384, 0.0253, 0.9287], ["O", 0.8816, 0.9018, 0.757], ["O", 0.1643, 0.8278, 0.964], ["O", 0.6788, 0.8324, 0.6434], ["In", 0.4014, 0.924, 0.7515], ["O", 0.9722, 0.2715, 0.8495], ["O", 0.3833, 0.6946, 0.6993], ["La", 0.1648, 0.7124, 0.6798], ["O", 0.7905, 0.3611, 0.8043], ["In", 0.3772, 0.6988, 0.8056], ["O", 0.7269, 0.8643, 0.8591], ["O", 0.8252, 0.4754, 0.6967], ["In", 0.2154, 0.0057, 0.8181], ["In", 0.6105, 0.1404, 0.8042], ["O", 0.0102, 0.6119, 0.7512], ["O", 0.595, 0.9122, 0.7377], ["O", 0.4991, 0.5041, 0.6438], ["In", 0.4493, 0.1198, 0.6738], ["O", 0.3642, 0.6769, 0.8522], ["In", 0.3398, 0.522, 0.6707], ["O", 0.7238, 0.6725, 0.9068], ["O", 0.8264, 0.2632, 0.9047], ["In", 0.0536, 0.6794, 0.7957], ["O", 0.67, 0.1639, 0.6929], ["La", 0.1205, 0.4589, 0.7411], ["O", 0.6666, 0.8364, 0.9614], ["O", 0.9315, 0.0681, 0.9099], ["In", 0.6915, 0.2939, 0.7302], ["O", 0.0864, 0.2716, 0.7765], ["In", 0.6562, 0.4957, 0.9352], ["O", 0.8572, 0.0094, 0.6983], ["O", 0.1599, 0.3259, 0.9633], ["In", 0.9436, 0.298, 0.8031], ["O", 0.192, 0.9007, 0.7736], ["O", 0.2958, 0.8359, 0.9105], ["O", 0.1704, 0.841, 0.6422], ["In", 0.8484, 0.6311, 0.7281], ["O", 0.8485, 0.1673, 0.643], ["In", 0.8523, 0.8528, 0.9346], ["O", 0.3184, 0.2976, 0.9063], ["La", 0.3999, 0.9234, 0.864], ["O", 0.4091, 0.4109, 0.7734], ["La", 0.5196, 0.6561, 0.7401], ["La", 0.9067, 0.7335, 0.8631], ["In", 0.9842, 0.2741, 0.9342], ["O", 0.8662, 0.6876, 0.8087], ["O", 0.4957, 0.4957, 0.9628], ["O", 0.188, 0.3495, 0.6421], ["La", 0.6368, 0.4785, 0.8018], ["O", 0.9932, 0.4769, 0.9632], ["O", 0.6182, 0.5351, 0.854], ["In", 0.4004, 0.2976, 0.7355], ["O", 0.8325, 0.6623, 0.9624], ["O", 0.5857, 0.992, 0.9065], ["In", 0.8522, 0.8331, 0.6722], ["O", 0.3194, 0.6513, 0.9628], ["O", 0.814, 0.1634, 0.9637], ["O", 0.3464, 0.1769, 0.9653], ["O", 0.0204, 0.8375, 0.9085], ["O", 0.6668, 0.3395, 0.9636], ["In", 0.1409, 0.4956, 0.8584], ["In", 0.8623, 0.3323, 0.67], ["O", 0.615, 0.3303, 0.9021], ["La", 0.5912, 0.9197, 0.6823], ["O", 0.1577, 0.8036, 0.8356], ["O", 0.3274, 0.1668, 0.6445], ["O", 0.826, 0.661, 0.6433], ["O", 0.7739, 0.0824, 0.7915], ["O", 0.2856, 0.3684, 0.8438], ["In", 0.7665, 0.3371, 0.8641], ["O", 0.5459, 0.2699, 0.8331], ["In", 0.817, 0.0575, 0.7437], ["O", 0.0151, 0.9784, 0.8374], ["In", 0.0815, 0.9414, 0.7407], ["O", 0.0132, 0.9992, 0.9633], ["O", 0.4972, 0.0003, 0.6427], ["In", 0.7717, 0.0583, 0.8804], ["O", 0.3516, 0.9429, 0.7048], ["La", 0.1143, 0.1675, 0.8719], ["O", 0.4961, 0.0053, 0.9631], ["O", 0.4509, 0.6545, 0.9108], ["In", 0.2484, 0.2737, 0.8016], ["In", 0.456, 0.3188, 0.8697], ["O", 0.658, 0.1159, 0.8511], ["O", 0.4355, 0.9262, 0.8052], ["In", 0.3229, 0.4647, 0.9329], ["La", 0.0907, 0.1823, 0.6804], ["O", 0.6905, 0.6651, 0.6997], ["O", 0.9581, 0.5391, 0.8708], ["O", 0.0033, 0.5116, 0.6425], ["O", 0.1408, 0.4443, 0.906], ["La", 0.7986, 0.8863, 0.807], ["O", 0.5167, 0.1581, 0.76], ["O", 0.8699, 0.2748, 0.7439], ["O", 0.2978, 0.082, 0.8687], ["O", 0.3232, 0.6935, 0.761], ["In", 0.65, 0.179, 0.9342], ["In", 0.6558, 0.4866, 0.6709], ["O", 0.3368, 0.4347, 0.7133], ["O", 0.001, 0.9973, 0.6431], ["O", 0.0675, 0.3958, 0.6921], ["O", 0.6654, 0.4722, 0.7489], ["La", 0.0791, 0.6451, 0.9257], ["In", 0.553, 0.6684, 0.8727], ["O", 0.5183, 0.306, 0.699], ["O", 0.6687, 0.3306, 0.643], ["O", 0.327, 0.672, 0.6422]]}, "definitions": "The barrier for holes is the channel's valence edge less the insulator's, and that for electrons is the insulator's conduction edge less the channel's. By our own rule, the glass's valence edge passes over one filled level for every 20 anions, which in oxides usually puts it 0.2 to 0.7 eV under the highest, and with nitrogen can put it further. Its conduction edge passes over up to as many empty levels that are spread over fewer than ten atoms.", "run_times": ["r²SCAN and HSE06 on the channel's crystal (8 atoms): 8 s on 16 vCPUs (Intel Xeon).", "melt, quench and vibrations of the glass with PET-MAD, 6 runs (110 atoms): 1,729 to 2,575 s each on 4 vCPUs (AMD EPYC).", "r²SCAN relaxation of the glass in the DFT code, 6 runs (110 atoms): 214 to 796 s each on 16 vCPUs (AMD EPYC, Intel Xeon).", "levels of the glass in the DFT code, once with HSE06 and twice with dielectric-dependent PBE0, 6 runs (110 atoms): 312 to 891 s each on 16 vCPUs (AMD EPYC, Intel Xeon).", "melt and quench of the insulator on the channel with PET-MAD, 10 runs (280 atoms): 978 to 2,287 s each on 16 vCPUs (AMD EPYC).", "r²SCAN relaxation of the stack in the DFT code, 10 runs (376 atoms): 266 to 1,070 s each on 16 vCPUs (AMD EPYC, Intel Xeon)."]}